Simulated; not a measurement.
{"formula": "CaAu2Al2", "space_group": "P4/nmm", "property": "Mössbauer parameters", "of": {"nucleus": "197Au"}, "method": {"name": "r²SCAN", "program": "dft", "known_error": "Those of linear gold(I) were 11 to 38% too small, and those of square-planar gold(III) up to 1.9 mm/s off, most of all where the measured one is near zero."}, "notes": ["Spin–orbit coupling is left out, which can move the gradients at and beside Au. In our tests it moved some heavy elements' by next to nothing, and Bi's in Bi₂Se₃ by over half.", "The line was fitted to shifts from −1.47 to +2.45 mm/s, so one outside that range may be further off."], "caution": "Some of these results are doubtful; see the notes after them.", "values": {"sites": {"Au1": {"isomer_shift_mm_per_s": null, "quadrupole_splitting_mm_per_s": 0.17}, "Au2": {"isomer_shift_mm_per_s": null, "quadrupole_splitting_mm_per_s": 0.06}}}, "structure": {"origin_choice": 2, "cell": {"a": 4.368, "c": 10.548}, "sites": [["Ca", "2c", 0.25, 0.25, 0.2493], ["Au", "2a", 0.75, 0.25, 0], ["Au", "2c", 0.25, 0.25, 0.6334], ["Al", "2b", 0.75, 0.25, 0.5], ["Al", "2c", 0.25, 0.25, 0.8712]], "relaxed_in": "r²SCAN", "starting_structure": "a calculated one from the Alexandria database"}, "ground_state": {"method": "r²SCAN", "program": "dft", "energy_above_hull_meV_per_atom": 0, "magnetic_order": "none"}, "notes_on_the_results": {"notes": ["The parameters are for atoms at rest. Velocities are for the γ ray of 77.3 keV. The splitting has the sign of eQVzz, for the ground level's tabulated quadrupole moment Q of +547 mb (Stone, IAEA, INDC(NDS)-0833, 2021). A site's number counts its element's sites in the structure's order.", "At Au1 the isomer shift comes out as +4.46 mm/s.", "At Au1, a coarser mesh of k-points changes the quadrupole splitting by 0.05 mm/s.", "So its gradient, in 10²¹ V/m², isn't given as a value: Vzz = +1.58 along c and η = 0.", "At Au2 the isomer shift comes out as +5.79 mm/s.", "At Au2, a coarser mesh of k-points changes the quadrupole splitting by 0.03 mm/s.", "So its gradient, in 10²¹ V/m², isn't given as a value: Vzz = +0.60 along c (towards a neighbouring Al) and η = 0.", "By Löwdin's projections in the DFT code, Au1's d orbitals hold 9.61 electrons, and dxy + dx²−y² − (dxz + dyz)/2 − dz² is 0.00, with z along the axis of Vzz; Au2's d orbitals hold 9.57 electrons, and dxy + dx²−y² − (dxz + dyz)/2 − dz² is 0.00, with z along the axis of Vzz. These counts move charge from anions to cations, so they compare only between sites with like neighbours, and to about 0.03 electron. A positive imbalance makes Vzz more positive, but uneven p orbitals, which aren't counted, often outweigh it.", "The isomer shift is against a source in Pt, from the density at the nucleus by a straight line that is fitted to the measured shifts of 12 sites. It misses those by nearly a fifth of their range, so the shift isn't given as a value."]}, "run_times": {"this_property": ["r²SCAN single point with electric field gradients (10 atoms, 1,960 k-points): 86 s on 4 vCPUs (Intel Xeon).", "r²SCAN single point with electric field gradients on a coarser k-mesh as a check (10 atoms, 968 k-points): 46 s on 4 vCPUs (Intel Xeon).", "r²SCAN single point (10 atoms, 432 k-points): 15 s on 4 vCPUs (AMD EPYC).", "Together these used 9.8 vCPU-minutes."]}}